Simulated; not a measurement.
{"formula": "Hf2N2Se", "space_group": "P6_3/mmc", "property": "point defect", "of": {"defect": "Nb on Hf's site"}, "method": {"name": "r²SCAN supercell at one k-point, searched from several starting structures in PBEsol, relaxed in VASP, given its energies by single points in our DFT code, corrected for its size, and set against HSE06's band edges", "program": "VASP 6.6.1 for the supercells' structures, with our DFT code for their energies, our DFT code for the band edges and the permittivity, and pydefect 0.10.1 for the correction", "known_error": "Twenty donors' levels were 0.15 eV from measured ones on average, but the seven deeper than 0.1 eV were 0.4 off and the worst 1.4; formation energies were 0.5 eV off for Schottky and Frenkel pairs, nearly all in halides, and a like calculation of neutral oxygen vacancies was 0.8 eV off. All those tests but the oxygen vacancies' had VASP's energies for the supercells, and not our DFT code's. The cells weren't relaxed again in our DFT code, which would usually change the energies only slightly."}, "notes": ["Charges from +1 to −1 were calculated, in a supercell of 70 atoms whose images lie 9.6 Å apart. There, at one mean-value k-point, away from Γ, VASP relaxed ten defect structures with PBEsol, and then, with r²SCAN, the best at each charge that the defect held. A relaxation stops, often at its first step in the second functional, once it is predicted to gain under 4 meV more in the first or 8 meV in the second, and that gain is counted. One that runs out of steps may have up to 50 meV left. The size correction (after Kumagai and Oba) uses a static permittivity of 18 to 28 by axis.", "Where Nb has a partly filled d or f shell, its levels are less sure, since r²SCAN misplaces such a shell.", "Only the nearest neighbours are listed, so longer bonds may be left out."], "caution": "Some of these results are doubtful; see the notes after them.", "structure": {"cell": {"a": 3.616, "c": 13.185}, "sites": [["Hf", "4f", "1/3", "2/3", 0.0981], ["N", "4f", "1/3", "2/3", 0.5659], ["Se", "2b", 0, 0, 0.25]], "relaxed_in": "r²SCAN", "starting_structure": "a calculated one from the Open Quantum Materials Database"}, "values": {"host_band_gap_eV": 1.47, "stable_charges": [1, 0], "transition_levels": [{"charges": "+1/0", "above_valence_band_eV": 1.46, "below_conduction_band_eV": 0.01, "kind": "shallow donor"}], "formation_energy_with_fermi_level_at_valence_band_top_eV": {"+1": -0.59, "0": 0.86}, "formation_energy_with_fermi_level_in_mid_gap_eV": 0.14, "growth_for_these_energies": {"favours_the_defect": "most", "chemical_potentials_from_elements_at_0_K_eV": {"Nb": -1.63, "Hf": -3.36}, "in_equilibrium_with": ["N₂ gas at 1000 K and 1 bar", "solid NbN from the Materials Project", "solid NbSe₂ from the Materials Project"]}}, "ground_state": {"method": "r²SCAN", "program": "our DFT code", "energy_above_hull_meV_per_atom": 0, "magnetic_order": "none"}, "notes_on_the_results": {"notes": ["Aligned by the mean electrostatic potential, HSE06's valence-band top lies 0.32 eV below r²SCAN's, and its conduction-band bottom 0.20 eV above r²SCAN's, whose gap is 0.95 eV with the supercell's settings. These values leave out spin–orbit coupling, which narrows the ground state's gap by 0.04 eV. Unless it is said below, a deep level stays put while those edges move, so its depth changes by that edge's shift.", "The formation energies and levels are from single points in our DFT code with r²SCAN, at the same k-point, on the structures that VASP relaxed: the perfect cell's and the defect's at charges of +1, 0 and −1. The elements' energies are our DFT code's too, as the chemical potentials are. The structures, the spins, the orbitals that decide which states count and the band masses are VASP's. So are r²SCAN's own gap and band edges above.", "The level (+1/0) is shallow: no deeper state of its electron was found by a search that began in PBEsol, and a hydrogen-like model with a calculated band mass of 0.43 free-electron masses binds it by roughly 0.014 eV.", "At a charge of +1, it has 4 N at 2.04 to 2.10 Å and 3 Se at 2.89 Å, where Hf had 4 N at 2.13 to 2.16 Å and 3 Se at 2.89 Å.", "These numbers aren't settled, and are only for information. With the Fermi level at the valence-band top, the formation energy came out at 2.72 eV at a charge of −1.", "N₂ is taken as no richer than at 1000 K and 1 bar, and all else is at 0 K. With the Fermi level less than 0.59 eV above the valence-band top its energy is below zero, so it would form until it had pushed the Fermi level back.", "The remaining notes are on the crystal's structure and ground state.", "An estimate puts this formula's other structure higher. It rests on a stored DFT result in VASP's r²SCAN+rVV10, shifted by a fit to the scale of our DFT code's r²SCAN. Only the shift depends on a structure that a learned potential relaxed.", "At its size, the gap in r²SCAN is typically 20 to 40% too narrow, by our tests, and can be under half the real one."]}, "run_times": {"this_property": ["Our DFT code, r²SCAN single point (10 atoms, 98 k-points): 5 s on 4 vCPUs (AMD EPYC).", "Our DFT code, HSE06 single point with band energies (10 atoms, 128 k-points, bands at 1 k-point): 47 s on 16 vCPUs (AMD EPYC).", "Our DFT code, r²SCAN single point with band energies (10 atoms, 192 k-points, bands at 4 k-points): 5 s on 4 vCPUs (AMD EPYC).", "Our DFT code, r²SCAN DFPT Γ-point phonons, permittivity and Born charges with their ground state (10 atoms, 128 k-points, further k-points of its own for the field's response): 25 s on 16 vCPUs (AMD EPYC).", "pydefect, finite-size charge corrections, 16 runs: 2 to 6 s each on 4 vCPUs, summing to 50 s.", "Our DFT code, r²SCAN single point, 4 runs (70 atoms, 1 k-point): from 42 s (charged cell) to 2.6 min (spin-polarised) on 4 vCPUs (Intel Xeon), summing to 5.5 min.", "Its runs, timed or not, include those on the perfect crystal, and any on an element, but not those behind its hull of competing phases."]}}